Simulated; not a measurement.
{"material": "amorphous SiO₂/largely crystalline HfO₂ with an oxide layer of 75% Zr and 25% Ga", "family": "dipole layers between amorphous silica and largely crystalline hafnia", "design": {"dopant": "Ga", "codopant": "Zr", "share": 75}, "added_cations_1e14_per_cm2": {"Ga": 1.81, "Zr": 5.44}, "method": "Learned potentials made this structure. NEP89 quenched the two films, and PET-MAD relaxed them, and then, with every mass set to 25 u, melted the middle of the stack at 5000 K, held it at 3200 K for 4.5 ps, cooled it to 1400 K in 9 ps and then to 100 K, and relaxed it. r²SCAN at 500 eV (PAW, Γ point, dipole correction) then relaxed it for up to 12 steps, towards 0.12 eV/Å. Atoms tagged 0 stayed where the potentials put them, and those tagged 2 moved as one body. The undoped stacks' and crystalline oxides' values were calculated beforehand in the DFT code, with the same PAW files. A threshold shift is the vacuum step of a blank, which is the same stack with a layer of HfO₂, less this stack's.", "check_against_measurements": "This method missed its check: for six elements, differences between mean shifts were 0.32 V off, where 0.25 was allowed and predicting no change gives 0.44. That supports a large change's direction, and not its size. The other quantities are unchecked. No measured shift was compared for Ga. No measured shift was compared for Zr.", "limits": "There is no silicon channel, gate metal or fixed charge, and the layer was put at the interface by hand. The potentials have no explicit long-range electrostatics. PET-MAD's energies favour large dipoles more than r²SCAN's do, so it probably exaggerates differences between layers. The slab's free faces can set its gap. The melt's height is fixed by an assumed volume for each oxide, which the added thickness mostly repeats.", "note": "This is one small glass. Its step scatters from glass to glass by 0.6 to 1.2 V, depending on the layer, so only the mean of many is a prediction. A state's shares are as the DFT code divides it among the atoms, and another division would give other shares.", "zero_of_the_shifts": "The blank only adds HfO₂ to HfO₂, which should shift nothing, yet its vacuum step lies 0.26 ± 0.05 V from that of the stack with no layer, for an unknown cause. So the zero of these shifts is unsure by about that much, and those from the blank were mostly more negative than the measured ones. This layer's mean shift is negative from the blank and positive from the stack with no layer, so the calculation doesn't show which way it moves a threshold.", "threshold_shift_of_all_cells_V": {"mean": -0.152, "standard_error": 0.068, "cells": 128, "mean_from_the_stack_with_no_layer": 0.113}, "r2SCAN": {"vacuum_step_hafnia_less_silica_eV": -1.086, "slab_gap_eV": 4.084, "highest_filled_state_shares": {"Si": 0.0, "O": 0.94, "Hf": 0.04, "Ga": 0.01, "Zr": 0.01}, "lowest_empty_state_shares": {"Si": 0.0, "O": 0.46, "Hf": 0.51, "Ga": 0.03, "Zr": 0.01}, "threshold_shift_V": -0.831, "largest_force_left_eV_per_angstrom": 0.116, "dopants": {"Ga": {"effective_coordination_number": 3.96, "oxygen_bond_angstrom": 1.859, "share_of_its_oxygens_on_Si": 0.12, "share_of_its_oxygens_on_Hf": 0.75}, "Zr": {"effective_coordination_number": 5.25, "oxygen_bond_angstrom": 2.091, "share_of_its_oxygens_on_Si": 0.26, "share_of_its_oxygens_on_Hf": 0.74}}, "Si_O_Si_bridges": 43, "oxygens_on_one_Si": 10, "O_O_bonds": 0}, "structure_from_the_learned_potentials": {"cell_angstrom": [10.5, 10.5, 29.0], "elements": "Si Si O O Si O Si O O O O O Si O O O Si O O O O Si O O Si O O O O O Si O O O O O O Si O O Si O O O Si O O O O O O Si O Si O O O Si O Si Si O Si Si Si Si Si O Si O Si O O O O Hf O Hf O O Hf O O Hf Hf Hf O Hf Hf O Hf O O O O O O O O Hf Hf O O O Hf Hf O Hf O O O O O Hf O O Hf Hf O O O Hf O O O O O Hf O O O Hf Hf O O O O Hf Hf Hf O O O O O O Ga O O O Zr O O O O O Zr Zr Zr O Ga O Zr O Zr O O", "tags": "11101100101010010100111100111001100011101110011100100000011110100000011022212222111112112111122221212221221222112112221111211121112221221121212111111111111111111111111", "positions_angstrom": [[0.679, 7.662, 10.789], [10.315, 4.871, 11.34], [9.72, 7.652, 9.997], [8.092, 8.083, 7.805], [0.211, 2.882, 9.111], [6.664, 6.729, 10.762], [3.524, 4.917, 7.831], [3.116, 3.634, 6.886], [1.98, 8.135, 9.877], [4.098, 6.416, 5.339], [4.644, 5.789, 12.161], [0.769, 2.7, 5.91], [0.546, 7.914, 13.774], [2.774, 8.664, 6.309], [2.64, 6.227, 7.472], [7.595, 1.493, 9.843], [5.498, 5.743, 5.971], [0.285, 4.29, 9.903], [1.29, 6.825, 5.383], [4.812, 10.078, 5.903], [3.754, 9.869, 10.872], [4.836, 3.51, 10.074], [10.333, 4.262, 12.843], [1.337, 0.013, 9.917], [6.309, 0.128, 6.097], [5.06, 5.32, 7.478], [1.884, 7.156, 14.424], [0.811, 6.149, 11.344], [3.672, 4.425, 9.369], [6.863, 2.955, 7.54], [2.055, 2.389, 6.866], [5.132, 2.144, 9.253], [4.96, 0.333, 12.885], [10.346, 6.828, 7.724], [1.585, 2.335, 8.424], [8.13, 5.674, 8.818], [10.035, 6.608, 13.837], [7.788, 0.434, 11.116], [6.513, 9.91, 10.809], [6.619, 6.899, 5.915], [0.288, 0.626, 11.026], [10.236, 1.958, 10.299], [5.285, 8.286, 12.39], [3.594, 10.123, 8.338], [2.75, 7.057, 6.078], [8.631, 5.089, 11.335], [6.308, 4.223, 10.198], [1.171, 1.019, 12.316], [6.418, 1.572, 5.338], [9.166, 7.465, 5.483], [9.334, 10.346, 11.109], [3.431, 10.082, 6.732], [10.021, 4.987, 5.973], [7.791, 7.989, 6.198], [2.642, 0.963, 6.368], [6.151, 4.342, 5.364], [6.517, 0.387, 7.682], [5.154, 9.74, 11.683], [0.646, 8.473, 12.214], [2.676, 9.638, 9.679], [4.124, 4.38, 12.755], [9.66, 3.036, 7.893], [7.404, 5.389, 10.245], [9.029, 7.041, 8.644], [10.364, 6.546, 6.113], [6.956, 3.012, 5.907], [6.589, 1.735, 8.568], [8.534, 3.008, 5.511], [9.867, 3.431, 6.318], [7.541, 0.814, 12.669], [5.894, 6.813, 12.201], [7.341, 9.453, 5.645], [5.972, 7.48, 23.656], [8.364, 9.229, 21.649], [3.164, 0.479, 23.604], [1.182, 5.044, 14.419], [5.643, 2.23, 21.845], [9.781, 0.476, 22.134], [5.971, 0.48, 23.656], [3.114, 9.231, 21.647], [8.601, 5.136, 17.217], [6.412, 1.82, 19.063], [2.227, 4.452, 18.644], [1.056, 2.011, 19.343], [9.634, 2.504, 15.664], [7.115, 9.229, 23.234], [2.88, 9.346, 17.276], [8.196, 2.553, 19.329], [4.53, 7.48, 22.13], [2.482, 7.065, 18.863], [9.236, 7.857, 18.636], [9.631, 1.234, 19.646], [6.174, 1.498, 15.576], [5.643, 5.729, 21.844], [3.114, 2.231, 21.647], [0.722, 0.476, 23.66], [3.114, 5.733, 21.647], [3.078, 2.014, 18.438], [8.412, 3.981, 23.608], [6.306, 5.831, 19.763], [1.867, 5.727, 23.234], [5.971, 3.981, 23.658], [0.392, 9.228, 21.846], [9.628, 9.414, 17.604], [7.116, 5.729, 23.235], [1.867, 2.227, 23.234], [10.209, 6.044, 18.105], [7.116, 2.229, 23.235], [0.722, 3.978, 23.662], [3.162, 3.98, 23.602], [1.532, 0.108, 19.662], [10.476, 7.471, 20.138], [8.364, 2.231, 21.65], [6.109, 9.154, 19.643], [5.588, 6.119, 17.972], [3.164, 7.48, 23.605], [9.779, 7.477, 22.135], [4.53, 3.981, 22.13], [9.791, 4.79, 15.597], [0.619, 2.22, 17.393], [4.956, 4.186, 19.957], [0.997, 5.681, 19.633], [0.392, 5.728, 21.848], [6.073, 8.953, 17.745], [5.159, 9.145, 15.151], [4.918, 7.602, 20.055], [0.391, 2.228, 21.849], [6.089, 3.444, 15.528], [7.119, 5.273, 15.743], [4.495, 10.365, 19.849], [0.723, 7.477, 23.659], [1.868, 9.226, 23.233], [9.779, 3.977, 22.135], [7.769, 4.626, 19.113], [8.413, 7.48, 23.609], [8.413, 0.478, 23.607], [8.464, 3.018, 17.295], [2.846, 9.275, 19.25], [4.531, 0.481, 22.131], [3.239, 8.628, 15.48], [5.642, 9.23, 21.844], [2.637, 9.716, 13.938], [8.364, 5.732, 21.649], [8.044, 3.279, 14.451], [8.857, 0.752, 15.279], [4.668, 3.648, 17.069], [9.277, 9.551, 15.836], [2.596, 4.448, 13.176], [2.407, 4.874, 16.072], [4.272, 3.222, 11.578], [8.479, 5.173, 13.876], [0.149, 9.058, 14.795], [6.944, 6.398, 13.351], [8.082, 7.081, 17.153], [7.639, 8.893, 15.211], [7.516, 7.602, 19.719], [6.697, 0.086, 14.396], [2.463, 2.84, 16.542], [3.574, 5.717, 17.654], [4.204, 6.932, 16.069], [4.776, 2.694, 18.793], [5.075, 3.914, 13.973], [6.23, 7.654, 16.261], [0.959, 2.984, 14.968], [2.935, 0.956, 13.336], [10.385, 3.871, 20.001], [3.273, 1.756, 15.092]]}, "structure_after_r2SCAN": {"cell_angstrom": [10.5, 10.5, 29.0], "elements": "Si Si O O Si O Si O O O O O Si O O O Si O O O O Si O O Si O O O O O Si O O O O O O Si O O Si O O O Si O O O O O O Si O Si O O O Si O Si Si O Si Si Si Si Si O Si O Si O O O O Hf O Hf O O Hf O O Hf Hf Hf O Hf Hf O Hf O O O O O O O O Hf Hf O O O Hf Hf O Hf O O O O O Hf O O Hf Hf O O O Hf O O O O O Hf O O O Hf Hf O O O O Hf Hf Hf O O O O O O Ga O O O Zr O O O O O Zr Zr Zr O Ga O Zr O Zr O O", "tags": "11101100101010010100111100111001100011101110011100100000011110100000011022212222111112112111122221212221221222112112221111211121112221221121212111111111111111111111111", "positions_angstrom": [[0.698, 7.691, 10.722], [10.323, 4.91, 11.276], [9.72, 7.673, 9.977], [8.092, 8.083, 7.805], [0.212, 2.892, 9.1], [6.644, 6.751, 10.672], [3.524, 4.917, 7.831], [3.116, 3.634, 6.886], [2.006, 8.148, 9.818], [4.098, 6.416, 5.339], [4.643, 5.775, 12.028], [0.769, 2.7, 5.91], [0.556, 7.982, 13.659], [2.774, 8.664, 6.309], [2.64, 6.227, 7.472], [7.62, 1.532, 9.802], [5.498, 5.743, 5.971], [0.291, 4.322, 9.847], [1.29, 6.825, 5.383], [4.812, 10.078, 5.903], [3.699, 9.994, 10.845], [4.834, 3.491, 10.052], [10.355, 4.311, 12.766], [1.281, 0.004, 9.838], [6.309, 0.128, 6.097], [5.06, 5.32, 7.478], [1.893, 7.2, 14.255], [0.827, 6.183, 11.279], [3.67, 4.415, 9.363], [6.863, 2.955, 7.54], [2.055, 2.389, 6.866], [5.125, 2.125, 9.232], [5.008, 0.388, 12.781], [10.346, 6.828, 7.724], [1.585, 2.335, 8.424], [8.13, 5.674, 8.818], [10.004, 6.718, 13.687], [7.782, 0.458, 11.051], [6.503, 9.94, 10.734], [6.619, 6.899, 5.915], [0.25, 0.617, 10.967], [10.224, 1.983, 10.289], [5.178, 8.299, 12.224], [3.594, 10.123, 8.338], [2.75, 7.057, 6.078], [8.626, 5.127, 11.297], [6.303, 4.21, 10.185], [1.138, 1.023, 12.239], [6.418, 1.572, 5.338], [9.166, 7.465, 5.483], [9.305, 10.328, 11.016], [3.431, 10.082, 6.732], [10.021, 4.987, 5.973], [7.791, 7.989, 6.198], [2.642, 0.963, 6.368], [6.151, 4.342, 5.364], [6.517, 0.387, 7.682], [5.134, 9.784, 11.593], [0.659, 8.548, 12.108], [2.649, 9.668, 9.647], [4.142, 4.387, 12.675], [9.66, 3.036, 7.893], [7.38, 5.393, 10.218], [9.029, 7.041, 8.644], [10.364, 6.546, 6.113], [6.956, 3.012, 5.907], [6.589, 1.735, 8.568], [8.534, 3.008, 5.511], [9.867, 3.431, 6.318], [7.556, 0.907, 12.569], [5.849, 6.849, 12.095], [7.341, 9.453, 5.645], [5.992, 7.807, 23.343], [8.384, 9.556, 21.336], [3.184, 0.806, 23.291], [1.213, 5.12, 14.292], [5.663, 2.557, 21.532], [9.801, 0.803, 21.821], [5.992, 0.807, 23.343], [3.135, 9.558, 21.334], [8.7, 5.302, 17.03], [6.51, 2.034, 18.872], [2.23, 4.599, 18.516], [1.176, 2.257, 19.145], [9.709, 2.607, 15.488], [7.136, 9.556, 22.921], [2.923, 9.524, 17.033], [8.315, 2.771, 19.116], [4.55, 7.807, 21.816], [2.528, 7.22, 18.579], [9.244, 8.09, 18.356], [9.728, 1.434, 19.513], [6.22, 1.592, 15.512], [5.663, 6.056, 21.531], [3.134, 2.558, 21.334], [0.742, 0.803, 23.347], [3.134, 6.06, 21.334], [3.161, 2.208, 18.232], [8.432, 4.308, 23.295], [6.377, 6.119, 19.496], [1.888, 6.054, 22.921], [5.992, 4.308, 23.345], [0.413, 9.555, 21.533], [9.538, 9.702, 17.403], [7.137, 6.056, 22.922], [1.887, 2.554, 22.921], [10.284, 6.304, 17.818], [7.137, 2.556, 22.922], [0.742, 4.305, 23.349], [3.183, 4.306, 23.29], [1.624, 0.349, 19.376], [10.52, 7.774, 19.836], [8.384, 2.558, 21.337], [6.165, 9.48, 19.318], [5.636, 6.35, 17.72], [3.184, 7.807, 23.292], [9.8, 7.804, 21.822], [4.551, 4.308, 21.817], [9.858, 4.859, 15.415], [0.688, 2.374, 17.21], [4.967, 4.472, 19.65], [1.033, 5.953, 19.363], [0.412, 6.054, 21.535], [6.144, 9.142, 17.451], [5.169, 9.227, 14.944], [4.916, 7.946, 19.74], [0.412, 2.555, 21.536], [6.201, 3.53, 15.398], [7.197, 5.379, 15.582], [4.538, 10.66, 19.522], [0.744, 7.804, 23.346], [1.889, 9.553, 22.92], [9.8, 4.304, 21.822], [7.772, 4.843, 18.864], [8.433, 7.807, 23.296], [8.433, 0.805, 23.294], [8.531, 3.18, 17.086], [2.921, 9.487, 18.999], [4.552, 0.808, 21.818], [3.262, 8.709, 15.286], [5.662, 9.557, 21.531], [2.665, 9.752, 13.718], [8.384, 6.059, 21.336], [8.081, 3.381, 14.28], [8.894, 0.885, 15.059], [4.736, 3.799, 16.875], [9.276, 9.69, 15.613], [2.614, 4.467, 13.06], [2.453, 4.94, 15.914], [4.274, 3.172, 11.548], [8.483, 5.279, 13.733], [0.218, 9.106, 14.726], [6.894, 6.499, 13.264], [8.128, 7.234, 16.911], [7.667, 9.002, 14.966], [7.538, 7.884, 19.465], [6.681, 0.196, 14.281], [2.547, 2.902, 16.318], [3.633, 5.808, 17.47], [4.205, 7.02, 15.859], [4.865, 2.872, 18.595], [5.114, 3.976, 13.884], [6.255, 7.747, 16.031], [1.037, 3.036, 14.787], [2.961, 1.001, 13.141], [10.291, 4.147, 19.696], [3.32, 1.758, 14.906]]}, "run_times": ["melt and quench of 2 cells with the learned potential PET-MAD, 64 runs (167 atoms): 3,161 to 8,061 s each on 4 vCPUs (AMD EPYC).", "r²SCAN relaxation, 128 runs (167 atoms): 102 to 1,540 s each on 16 vCPUs (AMD EPYC, Intel Xeon).", "HSE06 single point, 4 runs (167 atoms): 429 to 644 s each on 16 vCPUs (AMD EPYC)."]}